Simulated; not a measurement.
{"formula": "TiCr2B2", "space_group": "I4/mmm", "property": "optical response and colour of a metal", "method": {"name": "r²SCAN", "program": "dft", "known_error": "In our tests on 21 metals, its reflectance near 633 nm missed the measured one by 4 percentage points in the median, but by 19 to 28 in copper, TiN and AuAl₂, and in an earlier test by 38 in VN."}, "notes": ["The spectrum is that of independent particles, without local fields or spin–orbit coupling. The free electrons' damping isn't calculated, but taken as 0.1 eV. The transitions between bands are smeared by 0.1 eV, and their lifetimes, which would smooth peaks and dips, are left out.", "A reflectance is a flat surface's at normal incidence, and the colour is that of its mirror reflection in daylight. They and ε are means over polarisations. The film is free-standing and has that mean ε, and the sunlight is AM1.5G. The sphere is far smaller than the wavelength, and a value for a range is a mean over photon energy.", "The lowest plasmon is taken as the first energy at which ε₁ rises through zero with an ε₂ under 2, or under 5 if that zero is sharp. The strongest peak of energy loss can lie far higher. Over 8 eV ε₁ often grazes zero, so the plasmon can be many eV wide, and another zero could have counted. Its energy hasn't been tested against measurement.", "The remaining notes are on the crystal's structure and ground state.", "r²SCAN puts the magnetic metals Cr, Fe and Co too low in energy beside many of their compounds, so one that has been made can seem unstable, most of all where that element is among its competing phases."], "structure": {"cell": {"a": 3.251, "c": 9.387}, "sites": [["Ti", "2a", 0, 0, 0], ["Cr", "4d", 0, 0.5, 0.25], ["B", "4e", 0, 0, 0.409]], "relaxed_in": "r²SCAN", "starting_structure": "a guess, made by putting other elements into a structure that a learned potential had relaxed, and scaling its cell"}, "values": {"unscreened_plasma_energy_of_free_electrons_eV": 4.82, "least_unscreened_plasma_energy_over_polarisations_eV": 4.47, "polarisation_of_plasmon_and_onset": "across c", "lowest_plasmon_eV": 21.89, "interband_onset_eV": null, "reflectance_percent": {"450 nm": 58, "550 nm": 57, "633 nm": 59, "650 nm": 59}, "permittivity_at_633_nm": {"ε1": 3.3, "ε2": 30}, "interband_ε2": {"0.5 eV": 58, "0.75 eV": 44, "1 eV": 40, "1.25 eV": 33, "1.5 eV": 28, "2 eV": 29, "3 eV": 22, "5 eV": 11}, "colour_CIELAB": {"L*": 81, "a*": 1, "b*": 0, "C*": 1}, "sunlight_absorbed_by_an_opaque_piece_percent": 39, "daylight_through_a_10_nm_film_percent": 15, "width_of_hyperbolic_range_eV": 0.0, "absorption_of_a_small_sphere_in_water_um2_per_um3": {"400 to 700 nm": 10, "700 to 1350 nm": 4.2}, "mean_interband_ε2_from_800_to_2500_nm": 40}, "ground_state": {"method": "r²SCAN", "program": "dft", "energy_above_hull_meV_per_atom": 211, "magnetic_order": "none"}, "notes_on_the_results": {"notes": ["The free electrons' plasma energy is 4.82 eV (5.0 across c and 4.5 along c). The plasmon is given for light polarised across c, where the crystal conducts best. That polarisation's ε₁ first rises through zero at 1.15 eV, but with an ε₂ of 33 that is too damped to count as a plasmon. The lowest zero that is sharp, or has little loss, is the plasmon at 21.89 eV.", "For light polarised across c, the ε₂ of the transitions between bands is already over 1 at 0.3 eV, the lowest energy that is looked at, so no onset is given. A clear window, in which it stays under 1 just above the plasmon, is looked for only where the plasmon lies under 5 eV.", "At 633 nm, by axis, ε is 7.9 + 31i across c and −6.0 + 26i along c. Depending on the polarisation, it reflects 58% across c and 62% along c, a contrast of 5 points by the unrounded values.", "The absorption of a small sphere of it in water has no strong, clear peak between 0.5 and 5 eV, but rises to 48 μm² per μm³ by 5 eV. The sphere's plasmon needs ε₁ near −3.5 and a small ε₂.", "From 1.16 eV to 2.59 eV, ε₁ is negative for one polarisation and positive for another. But to count as hyperbolic it has to be larger in size than ε₂ in both, and no such range is 0.05 eV wide. Within that stretch it comes nearest at 1.96 eV, where ε is 7.9 + 31i across c and −6.0 + 26i along c."]}, "run_times": {"this_property": ["r²SCAN single point with independent-particle optics (5 atoms, 1,200 k-points, 300-point k-mesh for the optics, 57 bands, k·p interpolation between the k-points): 36 s on 4 vCPUs (AMD EPYC)."]}}